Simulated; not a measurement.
{"formula": "Y4Mg3Cu2", "space_group": "C2/m", "property": "plasma frequency and Fermi velocity", "method": {"name": "r²SCAN", "program": "The DFT code and BoltzTraP2 26.3.1", "known_error": "In our tests on 28 metals, its plasma frequencies missed the measured ones by 13% in the median and were mostly too high, most of all in the magnets Fe and FeSn, at 1.7 and 2.6 times the measured."}, "notes": ["BoltzTraP2 interpolated the bands from 704 irreducible k-points. The sums over the Fermi surface are at 300 K, without spin–orbit coupling. The plasma frequency is Drude's, unscreened. All electrons are taken to have one mean free path λ, which isn't calculated. Correlations that make electrons heavier are left out."], "values": {"plasma_frequency_eV": 2.32, "rms_fermi_velocity_1e5_m_per_s": 2.74, "resistivity_times_mean_free_path_1e-16_ohm_m2": 28.1, "lowest_plasma_frequency_eV": 2.01, "highest_plasma_frequency_eV": 2.77, "resistivity_times_mean_free_path_along_best_axis_1e-16_ohm_m2": 22.5, "resistivity_times_mean_free_path_along_worst_axis_1e-16_ohm_m2": 33.4}, "structure": {"cell": {"a": 14.606, "b": 4.581, "c": 6.778, "beta": 104.69}, "sites": [["Y", "4i", 0.2276, 0, 0.1891], ["Y", "4i", 0.4225, 0, 0.6647], ["Mg", "2a", 0, 0, 0], ["Mg", "4i", 0.1029, 0, 0.6814], ["Cu", "4i", 0.3918, 0, 0.0599]], "relaxed_in": "r²SCAN", "starting_structure": "a calculated one from the Alexandria database"}, "ground_state": {"method": "r²SCAN", "program": "dft", "energy_above_hull_meV_per_atom": 82, "magnetic_order": "none"}, "notes_on_the_results": {"notes": ["The plasma frequency is 2.77 eV along b, 2.10 at 7° from c and 2.01 at 7° from the normal to the bc plane, with a root mean square of 2.32. On their own k-mesh, these sums have 0.67 states per eV and atom at the Fermi level.", "The resistivity times λ is 22.5 × 10⁻¹⁶ Ω m² along b, 30.8 at 3° from the normal to the ab plane and 33.4 at 3° from a, with a harmonic mean of 28.1."]}, "run_times": {"this_property": ["r²SCAN single point with band energies, 5 runs (9 atoms, 225 k-points): from 11 s (bands at 102 k-points) to 25 s (bands at 704 k-points) on 16 vCPUs, summing to 80 s.", "BoltzTraP2, band interpolation and Boltzmann transport, 3 runs (9 atoms, 6 bands): from 3 s (102 irreducible k-points) to 4 s (704 irreducible k-points) on 4 vCPUs (AMD EPYC), summing to 10 s.", "Together these used 22 vCPU-minutes."]}}